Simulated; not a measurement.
{"material": "amorphous Ge₂Y₂O₇ on 4H-SiC", "family": "amorphous insulators on GaN and silicon carbide", "design": {"channel": "4H-SiC", "host": "Y", "guest": "Ge", "share": 0.5, "nitrogen": 0}, "what": "one periodic stack of amorphous Ge₂Y₂O₇ and 4H-SiC(0001), with two interfaces", "formula": "Y18C120Ge18H24O75Si120", "method": "Quenched from the melt with the learned potential PET-MAD, and partly relaxed in r²SCAN with the channel's inner planes held. The barriers use this stack's line-up, HSE06 edges for the channel, and dielectric-dependent PBE0 edges for the vibrating glass. The channel is two mirrored halves, whose backs are capped with hydrogen and face each other across a gap.", "check_against_measurements": {"summary": "Barriers for holes were compared with 18 photoemission values from three groups, mostly of simple oxides on GaN. A change of insulator within one group's values was 0.63 eV off, against 1.03 eV for predicting no change, but among the metal oxides alone it was hardly better than predicting no change. Barriers for electrons failed the same check (1.6 eV off, no better than no change), and oxynitrides, the interface's own dipole and the other properties are unchecked.", "properties": {"barrier for holes": {"bar": "missed, with an error in a change of 0.63 eV, where 0.5 was allowed and predicting no change gives 1.03", "least_change_taken_as_resolved": "0.65 eV"}}, "failed": {"barrier for electrons": "an error in a change of 1.63 eV, against a bar of 0.50 and 1.60 for predicting no change"}}, "known_limit": "Against 12 measured cases on GaN and SiC, ten of this method's conduction edges were within about 0.8 eV, as often high as low. MgO's was about 3 eV too low, and that of an oxide of Al and Ti 1.5 eV too high. So a change in the barrier for electrons between insulators was no better than predicting none.", "caveats": ["By our own rule, a cell is partly crystallised if its cations' strongest Bragg peak is over half a perfect crystal's. Glassy ones have 0.15 to 0.4 of it, and some lie between.", "The hybrid's gaps of these glasses can miss those of real films by about 2 eV either way. Silica's is 9.9 eV against a measured 8.9 (Afanas'ev and Stesmans, 2000), and MgO's barriers on GaN are 2.3 eV for holes and 0.1 for electrons, against a measured 1.2 and 2.8 (Supardan and colleagues, 2019)."], "quench_ps": 13.8, "partly_crystallised": false, "strongest_bragg_peak_of_the_cations": 0.265, "barriers_ev": {"electrons": 0.51, "holes": 2.386}, "r2scan_gap_at_one_k_point_ev": 2.965, "largest_force_left_ev_angstrom": 0.344, "structure_from_learned_potential": {"lattice_angstrom": [[9.228, 5.328, 0.0], [-9.228, 5.328, 0.0], [0.0, 0.0, 45.612]], "sites_fractional": [["Si", 0.9978, 0.4996, 0.6014], ["Si", 0.1644, 0.8273, 0.6012], ["Si", 0.0025, 0.9984, 0.6022], ["Si", 0.159, 0.3307, 0.6025], ["Si", 0.3324, 0.6682, 0.6018], ["Si", 0.3343, 0.1668, 0.602], ["Si", 0.4955, 0.4943, 0.6021], ["Si", 0.6651, 0.8273, 0.5998], ["Si", 0.501, 0.9981, 0.5989], ["Si", 0.67, 0.3305, 0.6017], ["Si", 0.8254, 0.6606, 0.6022], ["Si", 0.827, 0.1554, 0.599], ["C", 0.1664, 0.6647, 0.5871], ["C", 0.3315, 0.9973, 0.5882], ["C", 0.1668, 0.1664, 0.5881], ["C", 0.3288, 0.4982, 0.5888], ["C", 0.4998, 0.8309, 0.5866], ["C", 0.5009, 0.3304, 0.5878], ["C", 0.6617, 0.6612, 0.5871], ["C", 0.8341, 0.9935, 0.5868], ["C", 0.6657, 0.1634, 0.586], ["C", 0.8318, 0.4991, 0.5874], ["C", 0.9981, 0.8294, 0.5885], ["C", 0.9933, 0.3283, 0.5875], ["Si", 0.1666, 0.6663, 0.5457], ["Si", 0.3327, 0.9997, 0.5459], ["Si", 0.1668, 0.1669, 0.5463], ["Si", 0.3323, 0.4996, 0.5465], ["Si", 0.4997, 0.8325, 0.5453], ["Si", 0.5002, 0.333, 0.5462], ["Si", 0.6657, 0.6654, 0.5458], ["Si", 0.8339, 0.9988, 0.5454], ["Si", 0.6667, 0.1666, 0.5451], ["Si", 0.8328, 0.5, 0.546], ["Si", 0.9995, 0.8325, 0.5463], ["Si", 0.9988, 0.3325, 0.5459], ["C", 0.1667, 0.5, 0.5319], ["C", 0.3333, 0.8333, 0.5319], ["C", 0.1667, 1.0, 0.5319], ["C", 0.3333, 0.3333, 0.5319], ["C", 0.5, 0.6667, 0.5319], ["C", 0.5, 0.1667, 0.5319], ["C", 0.6667, 0.5, 0.5319], ["C", 0.8333, 0.8333, 0.5319], ["C", 0.6667, 1.0, 0.5319], ["C", 0.8333, 0.3333, 0.5319], ["C", 0.0, 0.6667, 0.5319], ["C", 0.0, 0.1667, 0.5319], ["Si", 0.1667, 0.5, 0.4904], ["Si", 0.3333, 0.8333, 0.4904], ["Si", 0.1667, 1.0, 0.4904], ["Si", 0.3333, 0.3333, 0.4904], ["Si", 0.5, 0.6667, 0.4904], ["Si", 0.5, 0.1667, 0.4904], ["Si", 0.6667, 0.5, 0.4904], ["Si", 0.8333, 0.8333, 0.4904], ["Si", 0.6667, 1.0, 0.4904], ["Si", 0.8333, 0.3333, 0.4904], ["Si", 0.0, 0.6667, 0.4904], ["Si", 0.0, 0.1667, 0.4904], ["C", 0.1667, 0.6667, 0.4766], ["C", 0.3333, 0.0, 0.4766], ["C", 0.1667, 0.1667, 0.4766], ["C", 0.3333, 0.5, 0.4766], ["C", 0.5, 0.8333, 0.4766], ["C", 0.5, 0.3333, 0.4766], ["C", 0.6667, 0.6667, 0.4766], ["C", 0.8333, 0.0, 0.4766], ["C", 0.6667, 0.1667, 0.4766], ["C", 0.8333, 0.5, 0.4766], ["C", 0.0, 0.8333, 0.4766], ["C", 0.0, 0.3333, 0.4766], ["Si", 0.1667, 0.6667, 0.4352], ["Si", 0.3333, 0.0, 0.4352], ["Si", 0.1667, 0.1667, 0.4352], ["Si", 0.3333, 0.5, 0.4352], ["Si", 0.5, 0.8333, 0.4352], ["Si", 0.5, 0.3333, 0.4352], ["Si", 0.6667, 0.6667, 0.4352], ["Si", 0.8333, 0.0, 0.4352], ["Si", 0.6667, 0.1667, 0.4352], ["Si", 0.8333, 0.5, 0.4352], ["Si", 0.0, 0.8333, 0.4352], ["Si", 0.0, 0.3333, 0.4352], ["C", 1.0, 0.5, 0.4215], ["C", 0.1667, 0.8333, 0.4215], ["C", 0.0, 0.0, 0.4215], ["C", 0.1667, 0.3333, 0.4215], ["C", 0.3333, 0.6667, 0.4215], ["C", 0.3333, 0.1667, 0.4215], ["C", 0.5, 0.5, 0.4215], ["C", 0.6667, 0.8333, 0.4215], ["C", 0.5, 1.0, 0.4215], ["C", 0.6667, 0.3333, 0.4215], ["C", 0.8333, 0.6667, 0.4215], ["C", 0.8333, 0.1667, 0.4215], ["Si", 1.0, 0.5, 0.38], ["Si", 0.1667, 0.8333, 0.38], ["Si", 0.0, 0.0, 0.38], ["Si", 0.1667, 0.3333, 0.38], ["Si", 0.3333, 0.6667, 0.38], ["Si", 0.3333, 0.1667, 0.38], ["Si", 0.5, 0.5, 0.38], ["Si", 0.6667, 0.8333, 0.38], ["Si", 0.5, 1.0, 0.38], ["Si", 0.6667, 0.3333, 0.38], ["Si", 0.8333, 0.6667, 0.38], ["Si", 0.8333, 0.1667, 0.38], ["C", 0.1667, 0.6667, 0.3662], ["C", 0.3333, 0.0, 0.3662], ["C", 0.1667, 0.1667, 0.3662], ["C", 0.3333, 0.5, 0.3662], ["C", 0.5, 0.8333, 0.3662], ["C", 0.5, 0.3333, 0.3662], ["C", 0.6667, 0.6667, 0.3662], ["C", 0.8333, 0.0, 0.3662], ["C", 0.6667, 0.1667, 0.3662], ["C", 0.8333, 0.5, 0.3662], ["C", 0.0, 0.8333, 0.3662], ["C", 0.0, 0.3333, 0.3662], ["H", 0.1667, 0.6667, 0.3427], ["H", 0.3333, 0.0, 0.3427], ["H", 0.1667, 0.1667, 0.3427], ["H", 0.3333, 0.5, 0.3427], ["H", 0.5, 0.8333, 0.3427], ["H", 0.5, 0.3333, 0.3427], ["H", 0.6667, 0.6667, 0.3427], ["H", 0.8333, 0.0, 0.3427], ["H", 0.6667, 0.1667, 0.3427], ["H", 0.8333, 0.5, 0.3427], ["H", 0.0, 0.8333, 0.3427], ["H", 0.0, 0.3333, 0.3427], ["Si", 0.002, 0.5055, 0.9987], ["Si", 0.1643, 0.8353, 0.9986], ["Si", 0.9978, 0.0055, 0.0007], ["Si", 0.1657, 0.335, 0.9994], ["Si", 0.3377, 0.6725, 0.9994], ["Si", 0.3327, 0.1693, 0.9992], ["Si", 0.5023, 0.5025, 0.999], ["Si", 0.6669, 0.8387, 0.0004], ["Si", 0.5028, 0.0031, 0.0021], ["Si", 0.6666, 0.3362, 0.9993], ["Si", 0.8331, 0.6706, 0.9965], ["Si", 0.8336, 0.1713, 0.0026], ["C", 0.1682, 0.6705, 0.0128], ["C", 0.3325, 0.0016, 0.0129], ["C", 0.1666, 0.1699, 0.0135], ["C", 0.3334, 0.5017, 0.0124], ["C", 0.5011, 0.8357, 0.0149], ["C", 0.4994, 0.3351, 0.0134], ["C", 0.6683, 0.6706, 0.0124], ["C", 0.8327, 0.0037, 0.0149], ["C", 0.6676, 0.1713, 0.0146], ["C", 0.8348, 0.5051, 0.0122], ["C", 0.9982, 0.8363, 0.0123], ["C", 0.0017, 0.3384, 0.0134], ["Si", 0.1668, 0.6674, 0.0546], ["Si", 0.3327, 0.0001, 0.0549], ["Si", 0.167, 0.1675, 0.0551], ["Si", 0.3334, 0.5001, 0.0546], ["Si", 0.5, 0.8332, 0.0557], ["Si", 0.4998, 0.3336, 0.0548], ["Si", 0.6673, 0.6672, 0.0545], ["Si", 0.833, 0.0001, 0.0558], ["Si", 0.6668, 0.1677, 0.0557], ["Si", 0.8337, 0.5015, 0.0543], ["Si", 0.9992, 0.8332, 0.0545], ["Si", 0.0006, 0.3347, 0.0552], ["C", 0.1667, 0.5, 0.0689], ["C", 0.3333, 0.8333, 0.0689], ["C", 0.1667, 1.0, 0.0689], ["C", 0.3333, 0.3333, 0.0689], ["C", 0.5, 0.6667, 0.0689], ["C", 0.5, 0.1667, 0.0689], ["C", 0.6667, 0.5, 0.0689], ["C", 0.8333, 0.8333, 0.0689], ["C", 0.6667, 1.0, 0.0689], ["C", 0.8333, 0.3333, 0.0689], ["C", 0.0, 0.6667, 0.0689], ["C", 0.0, 0.1667, 0.0689], ["Si", 0.1667, 0.5, 0.1104], ["Si", 0.3333, 0.8333, 0.1104], ["Si", 0.1667, 1.0, 0.1104], ["Si", 0.3333, 0.3333, 0.1104], ["Si", 0.5, 0.6667, 0.1104], ["Si", 0.5, 0.1667, 0.1104], ["Si", 0.6667, 0.5, 0.1104], ["Si", 0.8333, 0.8333, 0.1104], ["Si", 0.6667, 1.0, 0.1104], ["Si", 0.8333, 0.3333, 0.1104], ["Si", 0.0, 0.6667, 0.1104], ["Si", 0.0, 0.1667, 0.1104], ["C", 0.1667, 0.6667, 0.1242], ["C", 0.3333, 0.0, 0.1242], ["C", 0.1667, 0.1667, 0.1242], ["C", 0.3333, 0.5, 0.1242], ["C", 0.5, 0.8333, 0.1242], ["C", 0.5, 0.3333, 0.1242], ["C", 0.6667, 0.6667, 0.1242], ["C", 0.8333, 0.0, 0.1242], ["C", 0.6667, 0.1667, 0.1242], ["C", 0.8333, 0.5, 0.1242], ["C", 0.0, 0.8333, 0.1242], ["C", 0.0, 0.3333, 0.1242], ["Si", 0.1667, 0.6667, 0.1656], ["Si", 0.3333, 0.0, 0.1656], ["Si", 0.1667, 0.1667, 0.1656], ["Si", 0.3333, 0.5, 0.1656], ["Si", 0.5, 0.8333, 0.1656], ["Si", 0.5, 0.3333, 0.1656], ["Si", 0.6667, 0.6667, 0.1656], ["Si", 0.8333, 0.0, 0.1656], ["Si", 0.6667, 0.1667, 0.1656], ["Si", 0.8333, 0.5, 0.1656], ["Si", 0.0, 0.8333, 0.1656], ["Si", 0.0, 0.3333, 0.1656], ["C", 1.0, 0.5, 0.1793], ["C", 0.1667, 0.8333, 0.1793], ["C", 0.0, 0.0, 0.1793], ["C", 0.1667, 0.3333, 0.1793], ["C", 0.3333, 0.6667, 0.1793], ["C", 0.3333, 0.1667, 0.1793], ["C", 0.5, 0.5, 0.1793], ["C", 0.6667, 0.8333, 0.1793], ["C", 0.5, 1.0, 0.1793], ["C", 0.6667, 0.3333, 0.1793], ["C", 0.8333, 0.6667, 0.1793], ["C", 0.8333, 0.1667, 0.1793], ["Si", 1.0, 0.5, 0.2208], ["Si", 0.1667, 0.8333, 0.2208], ["Si", 0.0, 0.0, 0.2208], ["Si", 0.1667, 0.3333, 0.2208], ["Si", 0.3333, 0.6667, 0.2208], ["Si", 0.3333, 0.1667, 0.2208], ["Si", 0.5, 0.5, 0.2208], ["Si", 0.6667, 0.8333, 0.2208], ["Si", 0.5, 1.0, 0.2208], ["Si", 0.6667, 0.3333, 0.2208], ["Si", 0.8333, 0.6667, 0.2208], ["Si", 0.8333, 0.1667, 0.2208], ["C", 0.1667, 0.6667, 0.2346], ["C", 0.3333, 0.0, 0.2346], ["C", 0.1667, 0.1667, 0.2346], ["C", 0.3333, 0.5, 0.2346], ["C", 0.5, 0.8333, 0.2346], ["C", 0.5, 0.3333, 0.2346], ["C", 0.6667, 0.6667, 0.2346], ["C", 0.8333, 0.0, 0.2346], ["C", 0.6667, 0.1667, 0.2346], ["C", 0.8333, 0.5, 0.2346], ["C", 0.0, 0.8333, 0.2346], ["C", 0.0, 0.3333, 0.2346], ["H", 0.1667, 0.6667, 0.2581], ["H", 0.3333, 0.0, 0.2581], ["H", 0.1667, 0.1667, 0.2581], ["H", 0.3333, 0.5, 0.2581], ["H", 0.5, 0.8333, 0.2581], ["H", 0.5, 0.3333, 0.2581], ["H", 0.6667, 0.6667, 0.2581], ["H", 0.8333, 0.0, 0.2581], ["H", 0.6667, 0.1667, 0.2581], ["H", 0.8333, 0.5, 0.2581], ["H", 0.0, 0.8333, 0.2581], ["H", 0.0, 0.3333, 0.2581], ["O", 0.9181, 0.4172, 0.705], ["Ge", 0.8351, 0.4477, 0.8751], ["O", 0.4138, 0.3411, 0.9142], ["O", 0.1884, 0.6565, 0.6914], ["Y", 0.6349, 0.3337, 0.7891], ["Y", 0.1538, 0.4661, 0.7185], ["O", 0.0368, 0.2403, 0.696], ["O", 0.1566, 0.8341, 0.9624], ["Y", 0.9975, 0.0756, 0.7352], ["O", 0.4594, 0.0618, 0.8536], ["O", 0.18, 0.7638, 0.7604], ["O", 0.1784, 0.0489, 0.7657], ["Y", 0.9234, 0.3189, 0.6636], ["O", 0.2009, 0.2862, 0.7437], ["Ge", 0.6003, 0.9873, 0.7139], ["O", 0.7467, 0.0206, 0.7372], ["O", 0.2278, 0.629, 0.9144], ["Ge", 0.6653, 0.7763, 0.8754], ["Ge", 0.2878, 0.1679, 0.9258], ["O", 0.5977, 0.6299, 0.7387], ["O", 0.2427, 0.8911, 0.817], ["O", 0.8931, 0.8552, 0.7571], ["O", 0.5755, 0.6665, 0.9054], ["Ge", 0.2739, 0.7746, 0.6628], ["O", 0.6774, 0.1187, 0.6839], ["O", 0.352, 0.9434, 0.6817], ["Y", 0.4781, 0.9036, 0.8237], ["O", 0.1099, 0.1361, 0.9176], ["O", 0.1606, 0.815, 0.6383], ["O", 0.6566, 0.1244, 0.7983], ["O", 0.9175, 0.1287, 0.781], ["Y", 0.5829, 0.6076, 0.6759], ["O", 0.3611, 0.194, 0.7054], ["Ge", 0.0009, 0.1901, 0.9392], ["O", 0.325, 0.1645, 0.9635], ["O", 0.1331, 0.3191, 0.638], ["Y", 0.0122, 0.3005, 0.8141], ["O", 0.8761, 0.5899, 0.8067], ["O", 0.6136, 0.5211, 0.8025], ["O", 0.8884, 0.3522, 0.8522], ["Y", 0.6546, 0.4588, 0.9301], ["O", 0.6931, 0.3145, 0.7468], ["Ge", 0.9721, 0.9772, 0.8532], ["O", 0.8345, 0.0577, 0.9201], ["Y", 0.4999, 0.6239, 0.7823], ["O", 0.1645, 0.0595, 0.8552], ["Y", 0.7467, 0.1292, 0.8809], ["O", 0.5732, 0.8527, 0.6867], ["Ge", 0.7292, 0.0365, 0.7768], ["O", 0.5192, 0.0036, 0.9663], ["O", 0.155, 0.3292, 0.9624], ["O", 0.3384, 0.1686, 0.6383], ["Y", 0.0363, 0.8063, 0.7889], ["O", 0.9153, 0.8384, 0.8265], ["O", 0.0054, 0.5089, 0.9627], ["Ge", 0.777, 0.4379, 0.7189], ["O", 0.8062, 0.1221, 0.6357], ["O", 0.5114, 0.9984, 0.6356], ["Y", 0.5138, 0.1966, 0.669], ["O", 0.0067, 0.334, 0.9156], ["O", 0.2452, 0.9924, 0.9145], ["O", 0.5085, 0.5051, 0.9632], ["O", 0.0034, 0.5044, 0.6365], ["O", 0.9898, 0.0179, 0.9646], ["Ge", 0.0495, 0.5104, 0.9258], ["Ge", 0.2161, 0.6334, 0.7766], ["O", 0.4765, 0.9874, 0.7372], ["O", 0.661, 0.8301, 0.6366], ["O", 0.57, 0.9827, 0.9151], ["O", 0.3529, 0.6838, 0.9638], ["O", 0.9455, 0.57, 0.9052], ["O", 0.3915, 0.1942, 0.8088], ["O", 0.7952, 0.7694, 0.6958], ["Ge", 0.3715, 0.3391, 0.7257], ["O", 0.4442, 0.3441, 0.7616], ["Ge", 0.276, 0.2241, 0.7826], ["O", 0.681, 0.3151, 0.6369], ["Ge", 0.3092, 0.0539, 0.8366], ["O", 0.3353, 0.6802, 0.8069], ["O", 0.664, 0.3366, 0.964], ["Ge", 0.7823, 0.7177, 0.733], ["O", 0.6347, 0.6856, 0.8422], ["Y", 0.1777, 0.188, 0.6688], ["O", 0.6714, 0.8575, 0.9643], ["O", 0.7074, 0.3132, 0.8985], ["Ge", 0.645, 0.9727, 0.6544], ["Ge", 0.6799, 0.0077, 0.9457], ["O", 0.6189, 0.8614, 0.7901], ["O", 0.0138, 1.0, 0.6386], ["Y", 0.9974, 0.8708, 0.9319], ["Y", 0.3762, 0.5361, 0.9308], ["O", 0.0889, 0.9844, 0.7008], ["O", 0.6443, 0.4284, 0.6937], ["O", 0.3619, 0.4502, 0.6984], ["O", 0.8645, 0.8628, 0.8843], ["O", 0.8349, 0.6772, 0.9599], ["O", 0.8105, 0.6637, 0.6377], ["O", 0.0575, 0.4669, 0.7801], ["O", 0.833, 0.1685, 0.9658], ["O", 0.2154, 0.3127, 0.805], ["Y", 0.3429, 0.8636, 0.9326], ["Y", 0.9764, 0.8157, 0.6663], ["O", 0.342, 0.6933, 0.6382], ["O", 0.9254, 0.1116, 0.85], ["O", 0.4908, 0.4905, 0.6374], ["O", 0.3207, 0.5983, 0.7512], ["Y", 0.262, 0.9497, 0.7262], ["Ge", 0.759, 0.6301, 0.8279], ["O", 0.8702, 0.6148, 0.7343], ["O", 0.6174, 0.9044, 0.8625], ["O", 0.7569, 0.547, 0.8628]]}, "structure_after_r2scan": {"lattice_angstrom": [[9.228, 5.328, 0.0], [-9.228, 5.328, 0.0], [0.0, 0.0, 45.612]], "sites_fractional": [["Si", 0.0005, 0.5022, 0.6009], ["Si", 0.1631, 0.826, 0.601], ["Si", 0.0043, 0.9995, 0.6024], ["Si", 0.1631, 0.3316, 0.6027], ["Si", 0.335, 0.6688, 0.6007], ["Si", 0.3357, 0.1679, 0.6021], ["Si", 0.4989, 0.4982, 0.6017], ["Si", 0.6676, 0.8324, 0.5997], ["Si", 0.5013, 0.0008, 0.5997], ["Si", 0.6712, 0.3353, 0.6013], ["Si", 0.8292, 0.664, 0.601], ["Si", 0.8314, 0.1618, 0.5994], ["C", 0.1686, 0.6658, 0.5866], ["C", 0.3317, 0.9976, 0.5886], ["C", 0.1684, 0.1674, 0.5883], ["C", 0.3312, 0.4991, 0.5884], ["C", 0.5015, 0.8342, 0.5868], ["C", 0.5016, 0.3329, 0.5877], ["C", 0.664, 0.6654, 0.5869], ["C", 0.8363, 0.9978, 0.5873], ["C", 0.6671, 0.166, 0.5865], ["C", 0.8343, 0.501, 0.5868], ["C", 0.0, 0.8321, 0.5877], ["C", 0.9976, 0.3315, 0.5877], ["Si", 0.1669, 0.6664, 0.5455], ["Si", 0.3328, 0.9995, 0.5461], ["Si", 0.1671, 0.1669, 0.5464], ["Si", 0.3325, 0.4995, 0.5463], ["Si", 0.5002, 0.8333, 0.5454], ["Si", 0.5003, 0.3334, 0.5462], ["Si", 0.666, 0.6662, 0.5457], ["Si", 0.8344, 0.9994, 0.5456], ["Si", 0.6668, 0.1669, 0.5454], ["Si", 0.8332, 0.5002, 0.5458], ["Si", 0.0001, 0.8332, 0.5461], ["Si", 0.9995, 0.3329, 0.546], ["C", 0.1667, 0.5, 0.5319], ["C", 0.3333, 0.8333, 0.5319], ["C", 0.1667, 1.0, 0.5319], ["C", 0.3333, 0.3333, 0.5319], ["C", 0.5, 0.6667, 0.5319], ["C", 0.5, 0.1667, 0.5319], ["C", 0.6667, 0.5, 0.5319], ["C", 0.8333, 0.8333, 0.5319], ["C", 0.6667, 1.0, 0.5319], ["C", 0.8333, 0.3333, 0.5319], ["C", 0.0, 0.6667, 0.5319], ["C", 0.0, 0.1667, 0.5319], ["Si", 0.1667, 0.5, 0.4904], ["Si", 0.3333, 0.8333, 0.4904], ["Si", 0.1667, 1.0, 0.4904], ["Si", 0.3333, 0.3333, 0.4904], ["Si", 0.5, 0.6667, 0.4904], ["Si", 0.5, 0.1667, 0.4904], ["Si", 0.6667, 0.5, 0.4904], ["Si", 0.8333, 0.8333, 0.4904], ["Si", 0.6667, 1.0, 0.4904], ["Si", 0.8333, 0.3333, 0.4904], ["Si", 0.0, 0.6667, 0.4904], ["Si", 0.0, 0.1667, 0.4904], ["C", 0.1667, 0.6667, 0.4766], ["C", 0.3333, 0.0, 0.4766], ["C", 0.1667, 0.1667, 0.4766], ["C", 0.3333, 0.5, 0.4766], ["C", 0.5, 0.8333, 0.4766], ["C", 0.5, 0.3333, 0.4766], ["C", 0.6667, 0.6667, 0.4766], ["C", 0.8333, 0.0, 0.4766], ["C", 0.6667, 0.1667, 0.4766], ["C", 0.8333, 0.5, 0.4766], ["C", 0.0, 0.8333, 0.4766], ["C", 0.0, 0.3333, 0.4766], ["Si", 0.1667, 0.6667, 0.4352], ["Si", 0.3333, 0.0, 0.4352], ["Si", 0.1667, 0.1667, 0.4352], ["Si", 0.3333, 0.5, 0.4352], ["Si", 0.5, 0.8333, 0.4352], ["Si", 0.5, 0.3333, 0.4352], ["Si", 0.6667, 0.6667, 0.4352], ["Si", 0.8333, 0.0, 0.4352], ["Si", 0.6667, 0.1667, 0.4352], ["Si", 0.8333, 0.5, 0.4352], ["Si", 0.0, 0.8333, 0.4352], ["Si", 0.0, 0.3333, 0.4352], ["C", 1.0, 0.5, 0.4215], ["C", 0.1667, 0.8333, 0.4215], ["C", 0.0, 0.0, 0.4215], ["C", 0.1667, 0.3333, 0.4215], ["C", 0.3333, 0.6667, 0.4215], ["C", 0.3333, 0.1667, 0.4215], ["C", 0.5, 0.5, 0.4215], ["C", 0.6667, 0.8333, 0.4215], ["C", 0.5, 1.0, 0.4215], ["C", 0.6667, 0.3333, 0.4215], ["C", 0.8333, 0.6667, 0.4215], ["C", 0.8333, 0.1667, 0.4215], ["Si", 1.0, 0.5, 0.38], ["Si", 0.1667, 0.8333, 0.38], ["Si", 0.0, 0.0, 0.38], ["Si", 0.1667, 0.3333, 0.38], ["Si", 0.3333, 0.6667, 0.38], ["Si", 0.3333, 0.1667, 0.38], ["Si", 0.5, 0.5, 0.38], ["Si", 0.6667, 0.8333, 0.38], ["Si", 0.5, 1.0, 0.38], ["Si", 0.6667, 0.3333, 0.38], ["Si", 0.8333, 0.6667, 0.38], ["Si", 0.8333, 0.1667, 0.38], ["C", 0.1667, 0.6667, 0.3662], ["C", 0.3333, 0.0, 0.3662], ["C", 0.1667, 0.1667, 0.3662], ["C", 0.3333, 0.5, 0.3662], ["C", 0.5, 0.8333, 0.3662], ["C", 0.5, 0.3333, 0.3662], ["C", 0.6667, 0.6667, 0.3662], ["C", 0.8333, 0.0, 0.3662], ["C", 0.6667, 0.1667, 0.3662], ["C", 0.8333, 0.5, 0.3662], ["C", 0.0, 0.8333, 0.3662], ["C", 0.0, 0.3333, 0.3662], ["H", 0.1667, 0.6667, 0.3427], ["H", 0.3333, 0.0, 0.3427], ["H", 0.1667, 0.1667, 0.3427], ["H", 0.3333, 0.5, 0.3427], ["H", 0.5, 0.8333, 0.3427], ["H", 0.5, 0.3333, 0.3427], ["H", 0.6667, 0.6667, 0.3427], ["H", 0.8333, 0.0, 0.3427], ["H", 0.6667, 0.1667, 0.3427], ["H", 0.8333, 0.5, 0.3427], ["H", 0.0, 0.8333, 0.3427], ["H", 0.0, 0.3333, 0.3427], ["Si", 0.0025, 0.5031, 0.9987], ["Si", 0.1656, 0.8338, 0.9987], ["Si", 0.9988, 0.0043, 0.001], ["Si", 0.1663, 0.3334, 0.9996], ["Si", 0.3383, 0.6708, 0.9995], ["Si", 0.3335, 0.1679, 0.9994], ["Si", 0.5034, 0.5015, 0.9991], ["Si", 0.6673, 0.8366, 0.0006], ["Si", 0.5037, 0.0018, 0.0019], ["Si", 0.6671, 0.3348, 0.9992], ["Si", 0.8341, 0.6692, 0.9966], ["Si", 0.8338, 0.1694, 0.0024], ["C", 0.1686, 0.6686, 0.0127], ["C", 0.3337, 0.0006, 0.0129], ["C", 0.1676, 0.1688, 0.0137], ["C", 0.3343, 0.5005, 0.0124], ["C", 0.5015, 0.8345, 0.0149], ["C", 0.5002, 0.334, 0.0133], ["C", 0.669, 0.6692, 0.0125], ["C", 0.8332, 0.0023, 0.0149], ["C", 0.6682, 0.1701, 0.0144], ["C", 0.8355, 0.5035, 0.0121], ["C", 0.9994, 0.8352, 0.0123], ["C", 0.0018, 0.3366, 0.0133], ["Si", 0.1669, 0.667, 0.0546], ["Si", 0.3331, 0.9998, 0.0548], ["Si", 0.1671, 0.1673, 0.0551], ["Si", 0.3334, 0.4997, 0.0546], ["Si", 0.5, 0.833, 0.0556], ["Si", 0.4999, 0.3334, 0.0548], ["Si", 0.6674, 0.667, 0.0545], ["Si", 0.833, 0.9999, 0.0558], ["Si", 0.6668, 0.1675, 0.0556], ["Si", 0.8338, 0.5011, 0.0543], ["Si", 0.9994, 0.833, 0.0545], ["Si", 0.0005, 0.3342, 0.0552], ["C", 0.1667, 0.5, 0.0689], ["C", 0.3333, 0.8333, 0.0689], ["C", 0.1667, 1.0, 0.0689], ["C", 0.3333, 0.3333, 0.0689], ["C", 0.5, 0.6667, 0.0689], ["C", 0.5, 0.1667, 0.0689], ["C", 0.6667, 0.5, 0.0689], ["C", 0.8333, 0.8333, 0.0689], ["C", 0.6667, 1.0, 0.0689], ["C", 0.8333, 0.3333, 0.0689], ["C", 0.0, 0.6667, 0.0689], ["C", 0.0, 0.1667, 0.0689], ["Si", 0.1667, 0.5, 0.1104], ["Si", 0.3333, 0.8333, 0.1104], ["Si", 0.1667, 1.0, 0.1104], ["Si", 0.3333, 0.3333, 0.1104], ["Si", 0.5, 0.6667, 0.1104], ["Si", 0.5, 0.1667, 0.1104], ["Si", 0.6667, 0.5, 0.1104], ["Si", 0.8333, 0.8333, 0.1104], ["Si", 0.6667, 1.0, 0.1104], ["Si", 0.8333, 0.3333, 0.1104], ["Si", 0.0, 0.6667, 0.1104], ["Si", 0.0, 0.1667, 0.1104], ["C", 0.1667, 0.6667, 0.1242], ["C", 0.3333, 0.0, 0.1242], ["C", 0.1667, 0.1667, 0.1242], ["C", 0.3333, 0.5, 0.1242], ["C", 0.5, 0.8333, 0.1242], ["C", 0.5, 0.3333, 0.1242], ["C", 0.6667, 0.6667, 0.1242], ["C", 0.8333, 0.0, 0.1242], ["C", 0.6667, 0.1667, 0.1242], ["C", 0.8333, 0.5, 0.1242], ["C", 0.0, 0.8333, 0.1242], ["C", 0.0, 0.3333, 0.1242], ["Si", 0.1667, 0.6667, 0.1656], ["Si", 0.3333, 0.0, 0.1656], ["Si", 0.1667, 0.1667, 0.1656], ["Si", 0.3333, 0.5, 0.1656], ["Si", 0.5, 0.8333, 0.1656], ["Si", 0.5, 0.3333, 0.1656], ["Si", 0.6667, 0.6667, 0.1656], ["Si", 0.8333, 0.0, 0.1656], ["Si", 0.6667, 0.1667, 0.1656], ["Si", 0.8333, 0.5, 0.1656], ["Si", 0.0, 0.8333, 0.1656], ["Si", 0.0, 0.3333, 0.1656], ["C", 1.0, 0.5, 0.1793], ["C", 0.1667, 0.8333, 0.1793], ["C", 0.0, 0.0, 0.1793], ["C", 0.1667, 0.3333, 0.1793], ["C", 0.3333, 0.6667, 0.1793], ["C", 0.3333, 0.1667, 0.1793], ["C", 0.5, 0.5, 0.1793], ["C", 0.6667, 0.8333, 0.1793], ["C", 0.5, 1.0, 0.1793], ["C", 0.6667, 0.3333, 0.1793], ["C", 0.8333, 0.6667, 0.1793], ["C", 0.8333, 0.1667, 0.1793], ["Si", 1.0, 0.5, 0.2208], ["Si", 0.1667, 0.8333, 0.2208], ["Si", 0.0, 0.0, 0.2208], ["Si", 0.1667, 0.3333, 0.2208], ["Si", 0.3333, 0.6667, 0.2208], ["Si", 0.3333, 0.1667, 0.2208], ["Si", 0.5, 0.5, 0.2208], ["Si", 0.6667, 0.8333, 0.2208], ["Si", 0.5, 1.0, 0.2208], ["Si", 0.6667, 0.3333, 0.2208], ["Si", 0.8333, 0.6667, 0.2208], ["Si", 0.8333, 0.1667, 0.2208], ["C", 0.1667, 0.6667, 0.2346], ["C", 0.3333, 0.0, 0.2346], ["C", 0.1667, 0.1667, 0.2346], ["C", 0.3333, 0.5, 0.2346], ["C", 0.5, 0.8333, 0.2346], ["C", 0.5, 0.3333, 0.2346], ["C", 0.6667, 0.6667, 0.2346], ["C", 0.8333, 0.0, 0.2346], ["C", 0.6667, 0.1667, 0.2346], ["C", 0.8333, 0.5, 0.2346], ["C", 0.0, 0.8333, 0.2346], ["C", 0.0, 0.3333, 0.2346], ["H", 0.1667, 0.6667, 0.2581], ["H", 0.3333, 0.0, 0.2581], ["H", 0.1667, 0.1667, 0.2581], ["H", 0.3333, 0.5, 0.2581], ["H", 0.5, 0.8333, 0.2581], ["H", 0.5, 0.3333, 0.2581], ["H", 0.6667, 0.6667, 0.2581], ["H", 0.8333, 0.0, 0.2581], ["H", 0.6667, 0.1667, 0.2581], ["H", 0.8333, 0.5, 0.2581], ["H", 0.0, 0.8333, 0.2581], ["H", 0.0, 0.3333, 0.2581], ["O", 0.9259, 0.4079, 0.7093], ["Ge", 0.8391, 0.4438, 0.8747], ["O", 0.4181, 0.3371, 0.9143], ["O", 0.1817, 0.5656, 0.6838], ["Y", 0.6003, 0.29, 0.7935], ["Y", 0.163, 0.4407, 0.7247], ["O", 0.0389, 0.2285, 0.6975], ["O", 0.1593, 0.8321, 0.9626], ["Y", 0.9905, 0.0659, 0.7358], ["O", 0.444, 0.0534, 0.8507], ["O", 0.188, 0.7692, 0.7593], ["O", 0.1522, 0.031, 0.7659], ["Y", 0.9621, 0.3403, 0.6661], ["O", 0.1925, 0.2725, 0.7465], ["Ge", 0.611, 0.0052, 0.7144], ["O", 0.7391, 0.0137, 0.7395], ["O", 0.2278, 0.6205, 0.9143], ["Ge", 0.6608, 0.7662, 0.8747], ["Ge", 0.292, 0.1642, 0.9259], ["O", 0.5819, 0.5682, 0.7427], ["O", 0.2195, 0.8681, 0.8166], ["O", 0.862, 0.836, 0.7551], ["O", 0.5726, 0.6575, 0.9048], ["Ge", 0.2302, 0.7175, 0.6618], ["O", 0.6909, 0.1328, 0.6842], ["O", 0.287, 0.8639, 0.686], ["Y", 0.4683, 0.888, 0.8257], ["O", 0.1141, 0.1323, 0.918], ["O", 0.1485, 0.801, 0.6377], ["O", 0.6324, 0.09, 0.7999], ["O", 0.9104, 0.1222, 0.7836], ["Y", 0.5338, 0.6406, 0.6716], ["O", 0.3657, 0.1917, 0.7021], ["Ge", 0.003, 0.1826, 0.94], ["O", 0.3257, 0.162, 0.9637], ["O", 0.1441, 0.3199, 0.6384], ["Y", 0.0283, 0.3106, 0.812], ["O", 0.8824, 0.5901, 0.8083], ["O", 0.6082, 0.4949, 0.8045], ["O", 0.8966, 0.3525, 0.8515], ["Y", 0.6572, 0.4572, 0.9301], ["O", 0.735, 0.3173, 0.7583], ["Ge", 0.9619, 0.968, 0.8514], ["O", 0.8378, 0.0492, 0.9205], ["Y", 0.4825, 0.5947, 0.7879], ["O", 0.1508, 0.0429, 0.8553], ["Y", 0.7618, 0.1276, 0.8813], ["O", 0.579, 0.8709, 0.6869], ["Ge", 0.7224, 0.0157, 0.7797], ["O", 0.5206, 0.0005, 0.966], ["O", 0.1557, 0.3259, 0.9626], ["O", 0.3426, 0.1689, 0.6382], ["Y", 0.0215, 0.7923, 0.7859], ["O", 0.901, 0.8325, 0.824], ["O", 0.0064, 0.5046, 0.9626], ["Ge", 0.7968, 0.4251, 0.7281], ["O", 0.818, 0.1407, 0.6364], ["O", 0.5146, 0.0079, 0.637], ["Y", 0.5233, 0.2019, 0.6676], ["O", 0.0045, 0.3246, 0.9158], ["O", 0.2509, 0.9892, 0.9147], ["O", 0.5113, 0.504, 0.9632], ["O", 0.0123, 0.5133, 0.6361], ["O", 0.9918, 0.0161, 0.9648], ["Ge", 0.0495, 0.5022, 0.9259], ["Ge", 0.227, 0.6417, 0.775], ["O", 0.4855, 0.026, 0.7327], ["O", 0.6638, 0.8431, 0.6368], ["O", 0.5738, 0.978, 0.9148], ["O", 0.3535, 0.6802, 0.9638], ["O", 0.9471, 0.5629, 0.9052], ["O", 0.3592, 0.1712, 0.8069], ["O", 0.7555, 0.7294, 0.6946], ["Ge", 0.4679, 0.3686, 0.722], ["O", 0.4412, 0.2937, 0.7585], ["Ge", 0.2641, 0.22, 0.7776], ["O", 0.6794, 0.3293, 0.6367], ["Ge", 0.2868, 0.0333, 0.8345], ["O", 0.3227, 0.6657, 0.8083], ["O", 0.6652, 0.3346, 0.9638], ["Ge", 0.7613, 0.6903, 0.7319], ["O", 0.6252, 0.6695, 0.8417], ["Y", 0.1872, 0.1866, 0.671], ["O", 0.6717, 0.8525, 0.9644], ["O", 0.7105, 0.3052, 0.8972], ["Ge", 0.6577, 0.9934, 0.6544], ["Ge", 0.6817, 0.0027, 0.9457], ["O", 0.61, 0.8377, 0.7911], ["O", 0.0156, 0.9985, 0.6388], ["Y", 0.0036, 0.869, 0.9326], ["Y", 0.3762, 0.5302, 0.9313], ["O", 0.0778, 0.9774, 0.7013], ["O", 0.6364, 0.3865, 0.7061], ["O", 0.3847, 0.4448, 0.6996], ["O", 0.8577, 0.8554, 0.8825], ["O", 0.8375, 0.676, 0.96], ["O", 0.8188, 0.6667, 0.6361], ["O", 0.073, 0.4668, 0.7747], ["O", 0.8336, 0.164, 0.9655], ["O", 0.2427, 0.3398, 0.8023], ["Y", 0.3454, 0.858, 0.9327], ["Y", 0.9654, 0.8111, 0.6664], ["O", 0.3489, 0.6933, 0.6374], ["O", 0.9282, 0.1118, 0.8488], ["O", 0.4973, 0.5008, 0.6371], ["O", 0.3437, 0.6147, 0.7515], ["Y", 0.2609, 0.9623, 0.7257], ["Ge", 0.7562, 0.6181, 0.828], ["O", 0.8753, 0.6135, 0.7355], ["O", 0.6184, 0.8988, 0.8624], ["O", 0.7598, 0.5445, 0.8636]]}, "definitions": "The barrier for holes is the channel's valence edge less the insulator's, and that for electrons is the insulator's conduction edge less the channel's. By our own rule, the glass's valence edge passes over one filled level for every 20 anions, which in oxides usually puts it 0.2 to 0.7 eV under the highest, and with nitrogen can put it further. Its conduction edge passes over up to as many empty levels that are spread over fewer than ten atoms.", "run_times": ["r²SCAN and HSE06 on the channel's crystal (8 atoms): 8 s on 16 vCPUs (Intel Xeon).", "melt, quench and vibrations of the glass with PET-MAD, 6 runs (110 atoms): 1,279 to 2,156 s each on 4 vCPUs (AMD EPYC, Intel Xeon).", "r²SCAN relaxation of the glass in the DFT code, 6 runs (110 atoms): 194 to 451 s each on 16 vCPUs (AMD EPYC, Intel Xeon).", "levels of the glass in the DFT code, once with HSE06 and twice with dielectric-dependent PBE0, 6 runs (110 atoms): 304 to 824 s each on 16 vCPUs (AMD EPYC, Intel Xeon).", "melt and quench of the insulator on the channel with PET-MAD, 10 runs (279 atoms): 930 to 4,121 s each on 16 vCPUs (AMD EPYC).", "r²SCAN relaxation of the stack in the DFT code, 10 runs (375 atoms): 166 to 498 s each on 16 vCPUs (AMD EPYC, Intel Xeon)."]}